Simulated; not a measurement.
{"formula": "Tl2ZnSnF6", "space_group": "R-3", "property": "Mössbauer parameters", "of": {"nucleus": "119Sn"}, "method": {"name": "r²SCAN", "program": "dft", "known_error": "In our tests its isomer shifts missed 27 measured ones by 0.12 mm/s on average, and its splittings were typically a quarter off, and too large for tin(II)."}, "notes": ["The parameters are for atoms at rest. Velocities are for the γ ray of 23.87 keV. The splitting has the sign of eQVzz, for the excited level's tabulated quadrupole moment Q of −132 mb (Stone, IAEA, INDC(NDS)-0833, 2021).", "The isomer shift is against CaSnO₃ or SnO₂, from the density at the nucleus by a straight line that is fitted to the measured shifts of 27 sites. How well it ranks similar crystals hasn't been tested.", "Spin–orbit coupling is left out, which can move the gradients at and beside Tl and Sn. In our tests it moved some heavy elements' by next to nothing, and Bi's in Bi₂Se₃ by over half.", "The remaining notes are on the crystal's structure and ground state.", "Without spin–orbit coupling, the gap in r²SCAN of a halide of Tl or Pb is typically about 10% too narrow.", "With spin–orbit coupling a gap in r²SCAN is usually too narrow, so it needn't be nearer the real one than the gap without."], "structure": {"cell": {"a": 6.273, "c": 14.71}, "sites": [["Tl", "6c", 0, 0, 0.2444], ["Zn", "3a", 0, 0, 0], ["Sn", "3b", 0, 0, 0.5], ["F", "18f", 0.0336, 0.4766, 0.7481]], "relaxed_in": "r²SCAN", "starting_structure": "a calculated one from the Alexandria database"}, "values": {"sites": {"Sn": {"isomer_shift_mm_per_s": 4.45, "quadrupole_splitting_mm_per_s": -0.19, "Vzz_1e21_V_per_m2": 2.25, "asymmetry": 0, "Vzz_axis": "along c"}}}, "ground_state": {"method": "r²SCAN", "program": "dft", "energy_above_hull_meV_per_atom": 71, "magnetic_order": "none"}, "notes_on_the_results": {"notes": ["By Löwdin's projections, Sn's valence shell holds 1.79 s and 0.98 p electrons, of which the p orbital along the axis of Vzz holds 0.32 electrons, and the two across it 0.33 each on average. These counts move charge from anions to cations, so they compare only between sites with like neighbours, and to about 0.03 electron. In our tests an imbalance of under 0.2 electron followed the gradient poorly. In a few test crystals an s electron was worth about +3.6 mm/s of shift, and a p electron −0.4."]}, "run_times": {"this_property": ["r²SCAN single point with electric field gradients (10 atoms, 6×6×6 k-mesh): 22 s on 4 vCPUs (Intel Xeon).", "r²SCAN single point (10 atoms, 6×6×6 k-mesh): 16 s on 4 vCPUs (Intel Xeon).", "Together these used 2.5 vCPU-minutes."]}}